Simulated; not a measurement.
{"formula": "Ca2MgSbO6", "space_group": "P2_1/c", "property": "orbital make-up of the electronic states", "method": {"name": "r²SCAN, with Löwdin's projections of the states", "program": "our DFT code", "known_error": "In our tests on 61 crystals, our DFT code and VASP agreed within 0.05 eV on a centre and 1 point on a share nine times in ten, but another choice of orbitals often changes a share by 10 to 60% of itself, and typically moves a centre by 0.1 eV, or by 0.3 for an early metal's d and 0.7 for a metal's p."}, "notes": ["Our DFT code projects the states on free atoms' orbitals, made orthogonal by Löwdin's method, and our own script averages over energy, so counts and shares are approximate.", "A shell's centre is the mean energy of the middle 80% of its filled states, over all its element's atoms, and its marks are the means around their 10% and 90% points. Its count includes its share of the bonds, so a formally empty shell has one too.", "What a shell has below the lowest energy that is counted, as in the 2s bands of N, O and F, is left out, so its count can be short.", "Energies are from the Fermi level, and states are counted down to −12 eV, or −17 for Sb 5s. A shell may have gaps between its marks, so its centre is a mean and needn't be a level. Weight in a distant band can pull a mark far out, and the centre too.", "Densities of states are of both spins, and are converged to about 5%, except beside narrow peaks and in dips. Those at the Fermi level are averaged over about 0.1 eV, so beside a steep edge they take in its tail.", "The rest of the states lies in shells that aren't named, such as most elements' outer s, or in no orbital, as between the atoms. Most metals' empty p shells aren't projected on, so their neighbours' counts and shares take in part of that weight.", "The empty d shell of Ca is projected on for the shares, and not for the counts.", "The d shell of Ca is wide enough to take in part of the neighbours' states, so its weight at the Fermi level can be too high.", "These states are calculated without spin–orbit coupling, which would split Sb 5p.", "The remaining notes are on the crystal's structure and ground state.", "r²SCAN can give a metal moments that are too large, or that the real one lacks, and can choose the wrong order."], "caution": "The crystal's structure or ground state is in some doubt; see the notes after the results.", "values": {"filled_shells": {"Sb 5s": {"electrons_per_atom": 0.6, "centre_eV": -7.16, "lower_mark_eV": -7.5, "upper_mark_eV": -6.9}, "Sb 5p": {"electrons_per_atom": 1.0, "centre_eV": -4.02, "lower_mark_eV": -4.6, "upper_mark_eV": -2.9}, "O 2p": {"electrons_per_atom": 5.2, "centre_eV": -1.67, "lower_mark_eV": -4.3, "upper_mark_eV": -0.3}}, "states_at_the_fermi_level_per_eV_per_atom": 0.45, "mean_states_per_eV_per_atom_in_ranges_from_the_fermi_level": {"−1.5 to 0 eV": 1.12, "−0.3 to 0 eV": 0.82, "0 to 0.3 eV": 0.34, "0 to 1.5 eV": 0.068}, "shares_at_the_fermi_level_percent": {"O 2p": 96, "Ca 3d": 2, "the rest": 2}, "states_at_the_fermi_level_per_eV_per_atom_of_its_element": {"Ca 3d": 0.055, "Sb 5s": 0.003, "Sb 5p": 0.005, "O 2p": 0.72}}, "structure": {"cell": {"a": 5.478, "b": 5.64, "c": 9.398, "beta": 124.52}, "sites": [["Ca", "4e", 0.2288, 0.053, 0.7459], ["Mg", "2a", 0, 0, 0], ["Sb", "2d", 0.5, 0, 0.5], ["O", "4e", 0.1646, 0.2001, 0.4531], ["O", "4e", 0.2503, 0.7161, 0.4465], ["O", "4e", 0.3516, 0.0304, 0.2546]], "relaxed_in": "r²SCAN", "starting_structure": "a calculated one from the Alexandria database"}, "ground_state": {"method": "r²SCAN", "program": "our DFT code", "energy_above_hull_meV_per_atom": 75, "magnetic_order": "ferromagnetic", "kind_of_order_is_decided_in_this_method": false}, "notes_on_the_results": {"notes": ["Within 1.5 eV of the Fermi level the density of states, per eV and atom and averaged over about 0.1 eV, is highest (1.51) at −0.65 eV. It stays above half of that from −1.63 to −0.12 eV, which reaches beyond those 1.5 eV. Within 1.5 eV of the Fermi level it is lowest (0.000) at the upper end of that range.", "The remaining notes are on the crystal's structure and ground state.", "The magnetic order is undecided, since the lowest states are too close to rank with confidence.", "The crystal's carriers and moments are those of holes in its anions' p bands. A functional without exact exchange spreads such holes too far, and so can a hybrid on the same symmetric structure. A real crystal would probably trap them, on single anions or in bonds between two, and not be a magnetic metal."]}, "run_times": {"this_property": ["Our DFT code, r²SCAN single point with density of states, 2 runs (20 atoms, 245 k-points, 1,296-point k-mesh for the density of states, spin-polarised): 2.0 to 2.3 min each on 16 vCPUs (AMD EPYC).", "Of these, the runs added for the analysis of the shells (methods run: r²SCAN) used 33 vCPU-minutes.", "Of these, the runs added for the analysis of the Fermi level (methods run: r²SCAN) used 36 vCPU-minutes.", "A calculation may also rest on runs that weren't added for it."]}}